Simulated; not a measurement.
{"series": "Y on In in InGaZnO₄", "what_changes": "the dopant's concentration, and with it the shape of its ordered array", "about": "These values are gathered from the members' own records, and the series may have further members that aren't given here. A pair of members is compared in the methods that have both. The methods disagree on it if two put it in opposite orders, each by more than any stated margin, and it's otherwise too close to tell if one is within that margin. Signs are counted likewise. A percentage is null where the mean size is within the margin. Agreement between methods doesn't show that they're right.", "quantities": [{"quantity": "free electrons for each dopant, with holes negative", "methods_and_checks": ["Plane-wave PAW calculations in VASP 6.6.1 (our patched build) of ordered supercells with the undoped lattice, on r²SCAN's structures (with rVV10 in a layered host), with no spin–orbit coupling. Our own script unfolds their bands onto the host's."], "members": [{"member": "6.25% of the In sites (7.7×10²⁰ cm⁻³)", "r²SCAN": 0.0, "TASK": 0.0, "LAK": 0.0}, {"member": "11.1% of the In sites (1.4×10²¹ cm⁻³)", "HSE06": 0.0, "r²SCAN": 0.0, "TASK": 0.0, "LAK": 0.0}, {"member": "25% of the In sites (3.1×10²¹ cm⁻³)", "HSE06": 0.0, "r²SCAN": 0.0, "TASK": 0.0, "LAK": 0.0}], "agreement": {"margin": 0.15, "all methods": {"on_each_member's_sign": {"agree": 0, "disagree": 0, "too_close_to_tell": 3}, "on_each_pair's_order": {"agree": 0, "disagree": 0, "too_close_to_tell": 3}}, "TASK against r²SCAN": {"on_each_member's_sign": {"agree": 0, "disagree": 0, "too_close_to_tell": 3}, "on_each_pair's_order": {"agree": 0, "disagree": 0, "too_close_to_tell": 3}, "mean_difference": 0.0, "mean_absolute_difference_as_percent_of_the_mean_size": null, "mean_absolute_difference_in_changes_between_members_as_percent_of_their_mean_size": null}, "LAK against r²SCAN": {"on_each_member's_sign": {"agree": 0, "disagree": 0, "too_close_to_tell": 3}, "on_each_pair's_order": {"agree": 0, "disagree": 0, "too_close_to_tell": 3}, "mean_difference": 0.0, "mean_absolute_difference_as_percent_of_the_mean_size": null, "mean_absolute_difference_in_changes_between_members_as_percent_of_their_mean_size": null}, "HSE06 against r²SCAN": {"on_each_member's_sign": {"agree": 0, "disagree": 0, "too_close_to_tell": 2}, "on_each_pair's_order": {"agree": 0, "disagree": 0, "too_close_to_tell": 1}, "mean_difference": 0.0, "mean_absolute_difference_as_percent_of_the_mean_size": null, "mean_absolute_difference_in_changes_between_members_as_percent_of_their_mean_size": null}}}, {"quantity": "the gap between the cell's own filled and empty bands, at the undoped lattice, in eV", "methods_and_checks": ["Plane-wave PAW calculations in VASP 6.6.1 (our patched build) of ordered supercells with the undoped lattice, on r²SCAN's structures (with rVV10 in a layered host), with no spin–orbit coupling. Our own script unfolds their bands onto the host's. It's over the k-points that were run, and counts the dopant's own bands. It's negative where they overlap, and isn't given where the carriers are clearly free or a band is partly filled. "], "members": [{"member": "6.25% of the In sites (7.7×10²⁰ cm⁻³)", "r²SCAN": 1.825, "TASK": 2.747, "LAK": 2.056}, {"member": "11.1% of the In sites (1.4×10²¹ cm⁻³)", "HSE06": 3.142, "r²SCAN": 1.895, "TASK": 2.82, "LAK": 2.127}, {"member": "25% of the In sites (3.1×10²¹ cm⁻³)", "HSE06": 3.315, "r²SCAN": 2.066, "TASK": 2.994, "LAK": 2.299}], "agreement": {"margin": 0.01, "all methods": {"on_each_member's_sign": {"agree": 3, "disagree": 0}, "on_each_pair's_order": {"agree": 3, "disagree": 0}}, "TASK against r²SCAN": {"on_each_member's_sign": {"agree": 3, "disagree": 0}, "on_each_pair's_order": {"agree": 3, "disagree": 0}, "mean_difference": 0.925, "mean_absolute_difference_as_percent_of_the_mean_size": 48.0, "mean_absolute_difference_in_changes_between_members_as_percent_of_their_mean_size": 2.5}, "LAK against r²SCAN": {"on_each_member's_sign": {"agree": 3, "disagree": 0}, "on_each_pair's_order": {"agree": 3, "disagree": 0}, "mean_difference": 0.232, "mean_absolute_difference_as_percent_of_the_mean_size": 12.0, "mean_absolute_difference_in_changes_between_members_as_percent_of_their_mean_size": 0.8}, "HSE06 against r²SCAN": {"on_each_member's_sign": {"agree": 2, "disagree": 0}, "on_each_pair's_order": {"agree": 1, "disagree": 0}, "mean_difference": 1.25, "mean_absolute_difference_as_percent_of_the_mean_size": 63.0, "mean_absolute_difference_in_changes_between_members_as_percent_of_their_mean_size": 1.2}}}, {"quantity": "the change in the gap between the host's band edges, at the undoped lattice, in eV", "methods_and_checks": ["Plane-wave PAW calculations in VASP 6.6.1 (our patched build) of ordered supercells with the undoped lattice, on r²SCAN's structures (with rVV10 in a layered host), with no spin–orbit coupling. Our own script unfolds their bands onto the host's. None of these functionals has the carriers' dynamical screening, which narrows a real doped crystal's gap, and only the hybrid has part of their exchange. The gap's narrowing by carriers missed our check: for Si in β-Ga₂O₃ and Zn in GaAs, HSE06 gave only about 12% of that inferred from measurements, and the meta-GGAs about 5%. For 11 isovalent dopants in tetrahedral hosts and In₂O₃, HSE06's change of gap, with the lattice free, always had the measured sign, and a median error of 0.02 eV, or 18% (15 to 34% in the meta-GGAs). It missed our check on the differences between one host's dopants. The array's shape matters. For 147 dopants in two shapes of cell, scaled to one concentration, r²SCAN's change of gap differed by a median of 0.012 eV (28% of it), and for one in ten by over 0.04 eV, or more than its own size. The edges are the host's own, at 0.33 of the way from Γ to Z and at Γ, and each is the mean of any states that the dopant splits, at one k-point of the cell. Its own states, a split-off one or another valley may lie further into the gap."], "members": [{"member": "6.25% of the In sites (7.7×10²⁰ cm⁻³)", "r²SCAN": 0.08, "TASK": 0.075, "LAK": 0.079}, {"member": "11.1% of the In sites (1.4×10²¹ cm⁻³)", "HSE06": 0.149, "r²SCAN": 0.147, "TASK": 0.149, "LAK": 0.147}, {"member": "25% of the In sites (3.1×10²¹ cm⁻³)", "HSE06": 0.32, "r²SCAN": 0.319, "TASK": 0.326, "LAK": 0.319}], "agreement": {"margin": 0.01, "all methods": {"on_each_member's_sign": {"agree": 3, "disagree": 0}, "on_each_pair's_order": {"agree": 3, "disagree": 0}}, "TASK against r²SCAN": {"on_each_member's_sign": {"agree": 3, "disagree": 0}, "on_each_pair's_order": {"agree": 3, "disagree": 0}, "mean_difference": 0.00133, "mean_absolute_difference_as_percent_of_the_mean_size": 2.6, "mean_absolute_difference_in_changes_between_members_as_percent_of_their_mean_size": 5.0}, "LAK against r²SCAN": {"on_each_member's_sign": {"agree": 3, "disagree": 0}, "on_each_pair's_order": {"agree": 3, "disagree": 0}, "mean_difference": -0.000333, "mean_absolute_difference_as_percent_of_the_mean_size": 0.2, "mean_absolute_difference_in_changes_between_members_as_percent_of_their_mean_size": 0.4}, "HSE06 against r²SCAN": {"on_each_member's_sign": {"agree": 2, "disagree": 0}, "on_each_pair's_order": {"agree": 1, "disagree": 0}, "mean_difference": 0.0015, "mean_absolute_difference_as_percent_of_the_mean_size": 0.6, "mean_absolute_difference_in_changes_between_members_as_percent_of_their_mean_size": 0.6}}}, {"quantity": "the change in the gap once the lattice is free, in eV", "methods_and_checks": ["Plane-wave PAW calculations in VASP 6.6.1 (our patched build) of ordered supercells with the undoped lattice, on r²SCAN's structures (with rVV10 in a layered host), with no spin–orbit coupling. Our own script unfolds their bands onto the host's. None of these functionals has the carriers' dynamical screening, which narrows a real doped crystal's gap, and only the hybrid has part of their exchange. The gap's narrowing by carriers missed our check: for Si in β-Ga₂O₃ and Zn in GaAs, HSE06 gave only about 12% of that inferred from measurements, and the meta-GGAs about 5%. For 11 isovalent dopants in tetrahedral hosts and In₂O₃, HSE06's change of gap, with the lattice free, always had the measured sign, and a median error of 0.02 eV, or 18% (15 to 34% in the meta-GGAs). It missed our check on the differences between one host's dopants. The array's shape matters. For 147 dopants in two shapes of cell, scaled to one concentration, r²SCAN's change of gap differed by a median of 0.012 eV (28% of it), and for one in ten by over 0.04 eV, or more than its own size. The edges are the host's own, at 0.33 of the way from Γ to Z and at Γ, and each is the mean of any states that the dopant splits, at one k-point of the cell. Its own states, a split-off one or another valley may lie further into the gap. To that is added the undoped host's change of gap, in r²SCAN, under the strain that would free the doped cell."], "members": [{"member": "6.25% of the In sites (7.7×10²⁰ cm⁻³)", "r²SCAN": 0.074, "TASK": 0.069, "LAK": 0.073}, {"member": "11.1% of the In sites (1.4×10²¹ cm⁻³)", "HSE06": 0.137, "r²SCAN": 0.136, "TASK": 0.138, "LAK": 0.136}, {"member": "25% of the In sites (3.1×10²¹ cm⁻³)", "HSE06": 0.292, "r²SCAN": 0.29, "TASK": 0.298, "LAK": 0.291}], "agreement": {"margin": 0.01, "all methods": {"on_each_member's_sign": {"agree": 3, "disagree": 0}, "on_each_pair's_order": {"agree": 3, "disagree": 0}}, "TASK against r²SCAN": {"on_each_member's_sign": {"agree": 3, "disagree": 0}, "on_each_pair's_order": {"agree": 3, "disagree": 0}, "mean_difference": 0.00167, "mean_absolute_difference_as_percent_of_the_mean_size": 3.0, "mean_absolute_difference_in_changes_between_members_as_percent_of_their_mean_size": 6.0}, "LAK against r²SCAN": {"on_each_member's_sign": {"agree": 3, "disagree": 0}, "on_each_pair's_order": {"agree": 3, "disagree": 0}, "mean_difference": 0.0, "mean_absolute_difference_as_percent_of_the_mean_size": 0.4, "mean_absolute_difference_in_changes_between_members_as_percent_of_their_mean_size": 0.9}, "HSE06 against r²SCAN": {"on_each_member's_sign": {"agree": 2, "disagree": 0}, "on_each_pair's_order": {"agree": 1, "disagree": 0}, "mean_difference": 0.0015, "mean_absolute_difference_as_percent_of_the_mean_size": 0.7, "mean_absolute_difference_in_changes_between_members_as_percent_of_their_mean_size": 0.6}}}, {"quantity": "the lattice's mean linear strain over the dopants' density, in Å³", "methods_and_checks": ["r²SCAN in VASP 6.6.1 (our patched build): the stress of an ordered supercell, relaxed at the undoped lattice, over the host's stiffness. Against measured lattices, for 17 dopants in Si, Ge, diamond, GaAs, GaSb and two oxides, the median error in the strain over the dopants' density was 0.25 Å³, or 9%, with every sign right, which passed our check. In those oxides, Nb's in SrTiO₃ was 1% too large, and Sn's in In₂O₃ 37% too small. It has no layered host."], "members": [{"member": "6.25% of the In sites (7.7×10²⁰ cm⁻³)", "r²SCAN": 1.37}, {"member": "11.1% of the In sites (1.4×10²¹ cm⁻³)", "r²SCAN": 1.39}, {"member": "25% of the In sites (3.1×10²¹ cm⁻³)", "r²SCAN": 1.44}]}]}